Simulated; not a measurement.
{"formula": "Ir2Te3", "space_group": "R-3c", "property": "plasma frequency and Fermi velocity", "method": {"name": "r²SCAN", "program": "The DFT code and BoltzTraP2 26.3.1", "known_error": "In our tests on 28 metals, its plasma frequencies missed the measured ones by 13% in the median and were mostly too high, most of all in the magnets Fe and FeSn, at 1.7 and 2.6 times the measured."}, "notes": ["BoltzTraP2 interpolated the bands from 288 irreducible k-points. The sums over the Fermi surface are at 300 K, without spin–orbit coupling. The plasma frequency is Drude's, unscreened. All electrons are taken to have one mean free path λ, which isn't calculated. Correlations that make electrons heavier are left out."], "caution": "Some of these results are doubtful; see the notes after them.", "values": {"plasma_frequency_eV": 0.54, "rms_fermi_velocity_1e5_m_per_s": 2.43, "resistivity_times_mean_free_path_1e-16_ohm_m2": 462, "lowest_plasma_frequency_eV": 0.53, "highest_plasma_frequency_eV": 0.55, "resistivity_times_mean_free_path_along_best_axis_1e-16_ohm_m2": 449, "resistivity_times_mean_free_path_along_worst_axis_1e-16_ohm_m2": 491}, "structure": {"cell": {"a": 6.757, "c": 17.682}, "sites": [["Ir", "12c", 0, 0, 0.1478], ["Te", "18e", 0.2965, 0, 0.25]], "relaxed_in": "r²SCAN", "starting_structure": "a calculated one from the Open Quantum Materials Database"}, "ground_state": {"method": "r²SCAN", "program": "dft", "energy_above_hull_meV_per_atom": 55, "magnetic_order": "none"}, "notes_on_the_results": {"notes": ["The plasma frequency is 0.55 eV in the ab plane and 0.53 along c, with a root mean square of 0.54. On their own k-mesh, these sums have 0.044 states per eV and atom at the Fermi level.", "The resistivity times λ is 449 × 10⁻¹⁶ Ω m² in the ab plane and 491 along c, with a harmonic mean of 462.", "In this method it has few carriers, whose number rests on a slight overlap of the bands, so these figures are only rough.", "The remaining notes are on the crystal's structure and ground state.", "Another structure of this formula, one built by analogy with a form of Ir₂S₃, in space group Pbcn, lies 7 meV per atom below the crystal.", "The ground state's bands, in r²SCAN, touch or overlap only slightly, and that functional can close a real gap.", "Spin–orbit coupling takes the ground state's density of states at the Fermi level from 0.05 to 0.08 per eV per atom."]}, "run_times": {"this_property": ["r²SCAN single point with band energies (10 atoms, 6×6×6 k-mesh, bands at 44 k-points): 26 s on 4 vCPUs (Intel Xeon).", "r²SCAN single point with band energies, 4 runs (10 atoms, 6×6×6 k-mesh): from 6 s (bands at 111 k-points) to 21 s (bands at 320 k-points) on 16 vCPUs, summing to 51 s.", "BoltzTraP2, band interpolation and Boltzmann transport, 3 runs (10 atoms, 5 bands): from 3 s (44 irreducible k-points) to 4 s (288 irreducible k-points) on 4 vCPUs (AMD EPYC), summing to 11 s.", "Together these used 16 vCPU-minutes."]}}